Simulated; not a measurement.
{"formula": "Th2O(PO4)2", "space_group": "Cmce", "property": "point defect", "of": {"defect": "C on O's site", "site": ["O", "16g", 0.167, 0.1822, 0.416]}, "method": {"name": "HSE06 supercell at one k-point, with the atoms held where r²SCAN left them after a search in PBEsol, and corrected for its size", "program": "VASP 6.6.1, with our DFT code for the band gap and the permittivities, and pydefect 0.10.1 for the correction"}, "notes": ["The remaining notes are on the crystal's structure and ground state.", "The gap in r²SCAN is typically 20 to 30% too narrow, by our tests."], "caution": "Some of these results are doubtful; see the notes after them.", "structure": {"cell": {"a": 7.219, "b": 9.266, "c": 12.915}, "sites": [["Th", "8f", 0, 0.2072, 0.0725], ["P", "8f", 0, 0.1104, 0.3595], ["O", "4a", 0, 0, 0], ["O", "8f", 0, 0.0519, 0.6236], ["O", "8f", 0, 0.1462, 0.2448], ["O", "16g", 0.167, 0.1822, 0.416]], "relaxed_in": "r²SCAN", "starting_structure": "a calculated one from the Materials Project"}, "values": {"host_band_gap_eV": 6.95, "stable_charges": [4, 2, 1, 0, -1, -2], "further_charges_may_be_stable": true, "transition_levels": [{"charges": "+4/+2", "above_valence_band_eV": 1.75, "below_conduction_band_eV": 5.2}, {"charges": "+2/+1", "above_valence_band_eV": 2.83, "below_conduction_band_eV": 4.12}, {"charges": "+1/0", "above_valence_band_eV": 3.35, "below_conduction_band_eV": 3.6}, {"charges": "0/-1", "above_valence_band_eV": 3.58, "below_conduction_band_eV": 3.38}, {"charges": "-1/-2", "above_valence_band_eV": 4.6, "below_conduction_band_eV": 2.36}]}, "ground_state": {"method": "r²SCAN", "program": "our DFT code", "energy_above_hull_meV_per_atom": 9, "magnetic_order": "none"}, "notes_on_the_results": {"notes": ["Charges from +4 to −2 were calculated, in a supercell of 104 atoms whose images lie 11.7 Å apart. There, at one mean-value k-point, away from Γ, VASP relaxed 26 defect structures with PBEsol, and then, with r²SCAN, the best at each charge that the defect held. A relaxation stops, often at its first step in the second functional, once it is predicted to gain under 4 meV more in the first or 8 meV in the second, and that gain is counted. One that runs out of steps may have up to 50 meV left. The size correction (after Kumagai and Oba) uses a static permittivity of 8.7 to 9.6 by axis. Of three sites it is on the one that is lowest at a charge of −2, by 1.22 and 3.47 eV in PBEsol. Its other charges were started only there, and on another site its levels may differ. Of the four sites that O has, only three were calculated.", "VASP then ran HSE06 on seven of the defect's structures and on the perfect cell, with the atoms held. Those are the states that were stable in r²SCAN or might become so, and the hybrid hasn't tested any other charge. The valence-band top is the perfect cell's highest level, moved by r²SCAN's step from its k-point to the true top, and the gap of 7.0 eV is HSE06's by our DFT code. These values leave out spin–orbit coupling, which narrows the ground state's gap by 0.10 eV.", "As the Fermi level rises through the gap, the defect's charge goes from +4 to +2, then +1, then 0, then −1, then −2. (+4/+2) lies 1.75 eV above the valence-band top and 5.20 eV below the conduction-band bottom. It takes more than one electron at once (negative U), and there the charge +3 lies 0.36 eV higher. (+2/+1) lies 2.83 eV above the valence-band top and 4.12 eV below the conduction-band bottom. (+1/0) lies 3.35 eV above the valence-band top and 3.60 eV below the conduction-band bottom. (0/−1) lies 3.58 eV above the valence-band top and 3.38 eV below the conduction-band bottom. (−1/−2) lies 4.60 eV above the valence-band top and 2.36 eV below the conduction-band bottom.", "Counting from the valence-band top, the study from r²SCAN's energies, in the same gap, has (+4/+2) at 1.79 eV; (+2/+1) at 2.68 eV; (+1/0) at 3.36 eV; (0/−1) at 3.57 eV; (−1/−2) at 4.58 eV.", "At a charge of −2, it has 1 P at 1.64 Å and 2 Th at 2.29 to 2.40 Å, where O had 1 P at 1.56 Å and 2 Th at 2.42 to 2.57 Å. At a charge of −1, with one unpaired electron and 73% of the atoms' spin on one C, it has 1 P at 1.68 Å and 2 Th at 2.40 to 2.55 Å, where O had 1 P at 1.56 Å and 2 Th at 2.42 to 2.57 Å. At a charge of 0, with two unpaired electrons and 73% of the atoms' spin on one C, it has 1 P at 1.73 Å and 1 Th at 2.52 Å, where O had 1 P at 1.56 Å and 1 Th at 2.42 Å. At a charge of +1, with one unpaired electron and 54% of the atoms' spin on one C, it has 1 O at 1.39 Å, where O had 1 P at 1.56 Å (of which 1 P is now 1.79 Å away), and lies 0.8 Å off the site, and one O atom has moved 1.2 Å towards the defect's site. At a charge of +2, it has 1 O at 1.27 Å, where O had 1 P at 1.56 Å (of which 1 P is now 1.83 Å away), and lies 0.8 Å off the site, and one O atom has moved 1.5 Å towards the defect's site.", "At a charge of +4, HSE06 leaves a force of 0.9 eV/Å, net of any in the perfect cell, on an atom, so that state might gain up to some tenths of an eV by relaxing.", "Much of the conduction-band bottom lies on Th, whose 5f levels r²SCAN misplaces, so the defect's levels are less sure than usual.", "No charge more positive than +4 was calculated, though it may reach one, so a level may be missing. Each charge's spin was chosen at a k-point that splits degenerate levels, and in PBEsol unless another came close there, so a higher one may be the true one. Only the nearest neighbours are listed, so longer bonds may be left out.", "The charge 0 is stable by only 0.11 eV, which is within this method's error, so it may not be stable at all. HSE06 often makes so wide a gap too narrow, by a few tenths of an eV or, in the widest, by over 2 eV, so levels may lie further from one edge or both than is given, and one just inside the true gap may be missed."], "on_the_method": {"known_error": "Only two deep acceptors' levels were checked, which were 0.06 and 0.13 eV deeper than measured."}}, "run_times": {"this_property": ["Our DFT code, r²SCAN single point (26 atoms, 24 k-points): 16 s on 4 vCPUs (Intel Xeon).", "Our DFT code, HSE06 single point (26 atoms, 16 k-points): 49 s on 16 vCPUs (AMD EPYC).", "Our DFT code, r²SCAN single point with band energies (26 atoms, 75 k-points, bands at 4 k-points): 6 s on 16 vCPUs (AMD EPYC).", "Our DFT code, r²SCAN DFPT Γ-point phonons, permittivity and Born charges with their ground state (26 atoms, 24 k-points, further k-points of its own for the field's response): 84 s on 16 vCPUs (Intel Xeon).", "pydefect, finite-size charge corrections, 34 runs: 2 to 3 s each on 4 vCPUs, summing to 70 s.", "Its runs, timed or not, include those on the perfect crystal, and the semilocal search for the defect's structures."]}}